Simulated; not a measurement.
{"formula": "RuBr4", "space_group": "Cmmm", "property": "band gap", "method": {"name": "HSE06, without phonons or spin–orbit coupling", "program": "dft", "known_error": "In our one test on a magnet of a 4d or 5d metal HSE06's gap was about 2 eV wider than the measured one, and in 44 magnetic insulators of 3d metals it missed by 0.7 eV on average."}, "notes": ["Whether the gap is direct is judged in the zone of the magnetic cell, which is 4 times as large as the crystal's primitive cell and folds its bands.", "The remaining notes are on the crystal's structure and ground state.", "r²SCAN+rVV10 can choose the wrong magnetic order, or give one to a crystal that really has none."], "caution": "The crystal's structure or ground state is in some doubt; see the notes after the results.", "structure": {"cell": {"a": 8.333, "b": 8.822, "c": 3.721}, "sites": [["Ru", "2a", 0, 0, 0], ["Br", "4g", 0.2894, 0, 0], ["Br", "4j", 0, 0.1928, 0.5]], "relaxed_in": "r²SCAN+rVV10", "starting_structure": "a calculated one, made by putting other elements into a structure from the Materials Project or the Crystallography Open Database and relaxing it with the learned potential PET-OMat"}, "values": {"band_gap_eV": 1.48, "gap_type": "indirect", "least_direct_gap_eV": 1.58}, "ground_state": {"method": "r²SCAN+rVV10", "program": "dft", "energy_above_hull_meV_per_atom": 0, "band_gap_eV": 0.76, "magnetic_order": "antiferromagnetic"}, "notes_on_the_results": {"notes": ["The remaining notes are on the crystal's structure and ground state.", "In its magnetic order, a distortion shifts atoms by up to 0.01 Å, which is averaged out in the structure that is given.", "The ground state leaves out spin–orbit coupling, which is strong on Ru, and can change or remove the moments, and with them the order and any gap."]}, "run_times": {"this_property": ["HSE06 single point with band energies (20 atoms, 16 k-points, bands at 7 k-points, spin-polarised): 52 s on 16 vCPUs (Intel Xeon)."]}}